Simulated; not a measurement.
{"formula": "Ba3Ge2Sb2", "space_group": "Immm", "property": "Mössbauer parameters", "of": {"nucleus": "121Sb"}, "method": {"name": "r²SCAN+rVV10", "program": "dft", "known_error": "In our tests its isomer shifts missed 16 measured ones by 0.5 mm/s on average, and its quadrupole couplings missed 83 measured ones of various elements, three of them Sb's, by 10% in the median."}, "notes": ["The parameters are for atoms at rest. Velocities are for the γ ray of 37.13 keV. The coupling is eQVzz, for the ground level's tabulated quadrupole moment Q of −543 mb (Stone, IAEA, INDC(NDS)-0833, 2021).", "The isomer shift is against InSb, from the density at the nucleus by a straight line that is fitted to the measured shifts of 16 sites. In our tests that line put InSb itself at +0.47 mm/s, and not at zero. How well it ranks similar crystals hasn't been tested.", "Spin–orbit coupling is left out, which can move the gradients at and beside Sb. In our tests it moved some heavy elements' by next to nothing, and Bi's in Bi₂Se₃ by over half."], "structure": {"cell": {"a": 4.952, "b": 4.984, "c": 19.835}, "sites": [["Ba", "2a", 0, 0, 0], ["Ba", "4j", 0.5, 0, 0.1793], ["Ge", "4i", 0, 0, 0.4339], ["Sb", "4j", 0.5, 0, 0.3614]], "relaxed_in": "r²SCAN+rVV10", "starting_structure": "a calculated one from the Alexandria database"}, "values": {"sites": {"Sb": {"isomer_shift_mm_per_s": -0.01, "quadrupole_coupling_mm_per_s": -9.69, "Vzz_1e21_V_per_m2": 22.1, "asymmetry": 0.62, "Vzz_axis": "along a"}}}, "ground_state": {"method": "r²SCAN+rVV10", "program": "dft", "energy_above_hull_meV_per_atom": 137, "magnetic_order": "none"}, "notes_on_the_results": {"notes": ["By Löwdin's projections, Sb's valence shell holds 1.56 s and 3.62 p electrons, of which the p orbital along the axis of Vzz holds 1.01 electrons, and the two across it 1.30 each on average. These counts move charge from anions to cations, so they compare only between sites with like neighbours, and to about 0.03 electron. In our tests such counts followed large changes of a gradient, but not always those of about 10%. In a few test crystals an s electron was worth about −19 mm/s of shift, and a p electron +1."]}, "run_times": {"this_property": ["r²SCAN+rVV10 single point with electric field gradients, 2 runs (7 atoms): 15 s (800 k-points) and 29 s (1,728 k-points) on 16 vCPUs (Intel Xeon).", "r²SCAN+rVV10 single point (7 atoms, 392 k-points): 52 s on 4 vCPUs (Intel Xeon).", "Together these used 15 vCPU-minutes."]}}